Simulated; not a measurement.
{"formula": "Ba2SnBiSb", "space_group": "Pmmn", "property": "orbital make-up of the electronic states", "method": {"name": "r²SCAN+rVV10, with Löwdin's projections of the states", "program": "our DFT code", "known_error": "In our tests on 61 crystals, our DFT code and VASP agreed within 0.05 eV on a centre and 1 point on a share nine times in ten, but another choice of orbitals often changes a share by 10 to 60% of itself, and typically moves a centre by 0.1 eV, or by 0.3 for an early metal's d and 0.7 for a metal's p."}, "notes": ["Our DFT code projects the states on free atoms' orbitals, made orthogonal by Löwdin's method, and our own script averages over energy, so counts and shares are approximate.", "A shell's centre is the mean energy of the middle 80% of its filled states, over all its element's atoms, and its marks are the means around their 10% and 90% points. Its count includes its share of the bonds, so a formally empty shell has one too.", "Energies are from the Fermi level, and states are counted down to −17 eV. A shell may have gaps between its marks, so its centre is a mean and needn't be a level. Weight in a distant band can pull a mark far out, and the centre too.", "Densities of states are of both spins, and are converged to about 5%, except beside narrow peaks and in dips. Those at the Fermi level are averaged over about 0.1 eV, so beside a steep edge they take in its tail.", "The rest of the states lies in shells that aren't named, such as most elements' outer s, or in no orbital, as between the atoms. Most metals' empty p shells aren't projected on, so their neighbours' counts and shares take in part of that weight.", "The empty d shell of Ba is projected on for the shares, and not for the counts.", "The d shell of Ba is wide enough to take in part of the neighbours' states, so its weight at the Fermi level can be too high.", "These states are calculated without spin–orbit coupling, which would split Ba 5p, Bi 6p, Sb 5p and Sn 5p."], "values": {"filled_shells": {"Ba 5p": {"electrons_per_atom": 6.0, "centre_eV": -13.88, "lower_mark_eV": -14.1, "upper_mark_eV": -13.6}, "Sn 5s": {"electrons_per_atom": 1.6, "centre_eV": -7.07, "lower_mark_eV": -9.8, "upper_mark_eV": -4.2}, "Sn 5p": {"electrons_per_atom": 3.3, "centre_eV": -1.94, "lower_mark_eV": null, "upper_mark_eV": -0.4}, "Bi 6s": {"electrons_per_atom": 1.9, "centre_eV": -10.88, "lower_mark_eV": -11.4, "upper_mark_eV": -6.3}, "Bi 6p": {"electrons_per_atom": 3.6, "centre_eV": -2.39, "lower_mark_eV": -5.5, "upper_mark_eV": -0.9}, "Sb 5s": {"electrons_per_atom": 1.8, "centre_eV": -8.87, "lower_mark_eV": -9.6, "upper_mark_eV": -5.7}, "Sb 5p": {"electrons_per_atom": 4.2, "centre_eV": -1.99, "lower_mark_eV": -4.5, "upper_mark_eV": -0.8}}, "states_at_the_fermi_level_per_eV_per_atom": 0.4, "mean_states_per_eV_per_atom_in_ranges_from_the_fermi_level": {"−1.5 to 0 eV": 0.57, "−0.3 to 0 eV": 0.4, "0 to 0.3 eV": 0.4, "0 to 1.5 eV": 0.4}, "shares_at_the_fermi_level_percent": {"Ba 5d": 33, "Sn 5p": 22, "Bi 6p": 21, "Sb 5p": 15, "Sn 5s": 3, "Sb 5s": 1, "Bi 6s": 1, "the rest": 4}, "states_at_the_fermi_level_per_eV_per_atom_of_its_element": {"Ba 5d": 0.33, "Sn 5s": 0.053, "Sn 5p": 0.44, "Bi 6s": 0.019, "Bi 6p": 0.42, "Sb 5s": 0.029, "Sb 5p": 0.3}}, "structure": {"origin_choice": 2, "cell": {"a": 4.846, "b": 10.223, "c": 7.413}, "sites": [["Ba", "4e", 0.25, 0.5293, 0.2481], ["Sn", "2a", 0.25, 0.25, 0.5516], ["Bi", "2b", 0.25, 0.75, 0.7095], ["Sb", "2a", 0.25, 0.25, 0.9478]], "relaxed_in": "r²SCAN+rVV10", "starting_structure": "a calculated one from the Alexandria database"}, "ground_state": {"method": "r²SCAN+rVV10", "program": "our DFT code", "energy_above_hull_meV_per_atom": 46, "magnetic_order": "none"}, "notes_on_the_results": {"notes": ["Part of Sn 5p lies far down, among the s bands, which pull its lower mark down to −7.3 eV, so that isn't given as a value.", "Within 1.5 eV of the Fermi level the density of states, per eV and atom and averaged over about 0.1 eV, is highest (0.72) at −1.10 eV. Within 1.5 eV of the Fermi level it is lowest (0.28) at +1.00 eV."]}, "run_times": {"this_property": ["Our DFT code, r²SCAN+rVV10 single point with density of states, 2 runs (10 atoms, 160 k-points, 882-point k-mesh for the density of states): 39 to 48 s each on 16 vCPUs (AMD EPYC).", "Of these, the runs added for the analysis of the shells (methods run: r²SCAN+rVV10) used 13 vCPU-minutes.", "Of these, the runs added for the analysis of the Fermi level (methods run: r²SCAN+rVV10) used 10 vCPU-minutes.", "A calculation may also rest on runs that weren't added for it."]}}